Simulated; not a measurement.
{"step": "Al(Me-amd)(C2H5)* → Al(C2H5)* + Me-amd*", "abbreviations": {"Me-amd": "N,N'-dimethylacetamidinate, C4H9N2"}, "face": "RuAl(100)", "about": "Part of a network of reactions for the thermal atomic layer deposition of RuAl on itself. The slab was cut from the crystal at rev-vdW-DF2's lattice (a = 2.993 Å), and is 8.8 Å thick, with its lowest 57% of atoms held and Al outermost. In rev-vdW-DF2 it had the lowest surface energy of 8 endings of 5 low-index faces that aren't polar, each in its smallest cell, at chemical potentials midway between those of the film's equilibria with its two neighbouring solids. In rev-vdW-DF2's tests of this slab with Cl, CO and an adatom, a finer k-mesh than the energies' moved an energy of adsorption by up to 0.02 eV (0.9%), a wider cell (where the site was the same) by 0.02 eV (0.9%), and more held layers by 0.02 eV (1.2%), where the percentages are of those energies' mean size.", "method": "Plane-wave PAW DFT in our DFT code. rev-vdW-DF2 made the structures and vibrations, from starts that learned potentials proposed, and r²SCAN+rVV10, optB88-vdW and RPBE are single points on those structures. optB88-vdW is close kin to rev-vdW-DF2, so their agreement shows little, and RPBE has no dispersion, so it binds large fragments too weakly. A star marks what is adsorbed. Each fragment is alone in its cell on a clean face, where a film that grows is crowded and rough. Energies are electronic, with no zero-point energy unless they say so. The slab is Al48Ru36, with its lowest 48 atoms held, in a cell of 1.07 nm² by 27.5 Å, with a dipole correction. Its k-mesh is 2×2 shifted for structures and 3×3 for energies, which are extrapolated from a Gaussian smearing of 0.2 eV. Each energy had a search for lower electronic states. rev-vdW-DF2's also tested for a magnet, and the other methods have spin only where it found one. Wavenumbers are with the slab held still, so by the reduced mass the stretch of a bond to one of its atoms is too low, by up to about half where that atom is much the lighter. Reactants and products are each at their lowest found, and apart, from runs that aren't among those timed here. Atoms count as bonded within 1.22 times the sum of their covalent radii plus 0.1 Å, and hollows of different stacking aren't told apart.", "search": "The learned potential PET-MAD began 32 scans, and refined the lowest, which it also tried at 24 other places. Another learned potential climbed from 32 copies of the lowest tops. DFT tried 2 of the lowest paths, and a lower one may exist. Moves between sites and conformers are taken to be faster than the step. One calculator jumped between all these structures, which is the likely cause of any warning on its trajectory's energy.", "known_errors": ["Against 15 barriers of small molecules on Ru, Rh, Ir and NiAl, derived from measurements (three are those of functionals that match molecular beams, one of them RPBE), the mean absolute error was 0.41 eV (46% of the mean size) in rev-vdW-DF2, 0.50 (55%) in r²SCAN+rVV10, 0.35 (39%) in optB88-vdW and 0.16 (18%) in RPBE. On average rev-vdW-DF2 put the 7 from the gas 0.56 eV (77%) too low, the 5 splittings on the surface 0.29 eV (31%) too low and the 3 recombinations 0.28 eV (22%) too high. In rev-vdW-DF2, 29 differences between them of over 0.2 eV (0.87 on average) were 58% off, and 86% had the right sign. So rev-vdW-DF2 missed our pass mark (0.2 eV and 25%, with differences under 50% off and 85% right in sign). RPBE met it. Trends between faces are barely tested. No measured case had a halogen, a precursor or a large ligand, or was on Mo or a silicide.", "In all 26 whole reactions that were checked against tabulated enthalpies (of metal halides, carbonyls and RuO₄), all four methods put the way from the gaseous precursor to the film too far uphill, by a mean 1.6 to 1.9 eV a molecule (47% to 57% of the mean size). Their spread doesn't show this error, and how it's shared among the steps is unknown.", "A random 162 steps were searched again on PET-MAD alone, about three times as hard and from another seed. In rev-vdW-DF2 its top was over 0.1 eV lower (about 14% of a typical barrier) in 24, and that much higher in 11. Only 10 of the lower ones were converged saddles that lead to the products, and those were at most 0.5 eV lower.", "As a test of the program alone, VASP made r²SCAN+rVV10 single points on the same structures for 1099 steps of smaller fragments without spin. Its barriers differed from our DFT code's by a mean 0.004 eV (0.6% of their mean size), and by at most 0.03."], "outcome": "The top is a saddle that was converged on DFT's forces, with a negative curvature along its mode. DFT relaxations from its two sides gave the structures before and after it. Those could stop at 0.05 eV/Å, so either may be a shelf and no true minimum.", "top_above_the_reactants_eV": {"rev-vdW-DF2": 0.71, "r²SCAN+rVV10": 0.78, "optB88-vdW": 0.76, "RPBE": 0.46, "range": "0.32 eV, 47% of their mean size (0.07 eV without RPBE)"}, "reaction_energy_eV": {"rev-vdW-DF2": 0.36, "r²SCAN+rVV10": 0.31, "optB88-vdW": 0.5, "RPBE": 0.07, "range": "0.43 eV, 139% of their mean size (0.19 eV without RPBE)", "signs": "agree"}, "rates": {"about": "By transition-state theory, at kT/h over the highest in free energy of the top and the two sides, with no tunnelling, diffusion or count of equivalent paths. Where two fragments meet, a constant is per site, and is to be multiplied by both coverages. The adsorbate's atoms vibrate harmonically on a rigid slab, with imaginary modes and those under 50 cm⁻¹ raised to that, which understates the entropy of what is loosely bound.", "°C": [200, 300, 400], "forward": {"rev-vdW-DF2_zero_point_change_to_the_top_eV": 0.01, "rev-vdW-DF2_prefactor_over_the_top_at_300_°C_per_s": "1.2e+14", "log10_rate_constant_per_s": {"rev-vdW-DF2": [6.4, 7.8, 8.8], "r²SCAN+rVV10": [5.5, 7.1, 8.2], "optB88-vdW": [5.7, 7.3, 8.3], "RPBE": [9.0, 9.9, 10.6], "range": [3.5, 2.8, 2.4], "range_without_RPBE": [0.9, 0.7, 0.6]}}, "backward": {"rev-vdW-DF2_zero_point_change_to_the_top_eV": 0.01, "rev-vdW-DF2_prefactor_over_the_top_at_300_°C_per_s": "3.7e+12", "log10_rate_constant_per_s": {"rev-vdW-DF2": [8.7, 9.4, 9.9], "r²SCAN+rVV10": [7.4, 8.3, 9.0], "optB88-vdW": [9.7, 10.2, 10.6], "RPBE": [8.3, 9.0, 9.6], "range": [2.3, 1.9, 1.6], "range_without_RPBE": [2.3, 1.9, 1.6]}}}, "in_rev-vdW-DF2": {"apart": {"Al(Me-amd)(C2H5)*": "Al to 3 Al; N to 1 Al (×2); C to 1 Al", "Al(C2H5)*": "Al to 4 Al and 1 Ru; C to 1 Al", "Me-amd*": "N to 1 Al (×2)"}, "along_the_path": {"before": {"eV_against_the_top_on_the_structures_mesh": -0.27, "parting_Al1–N13_Å": 2.09, "bonded": "Al to 3 Al; N to 1 Al (×2)"}, "top": {"eV_against_the_top_on_the_structures_mesh": 0.0, "parting_Al1–N13_Å": 2.91, "bonded": "Al to 2 Al; N to 1 Al (×2)"}, "after": {"eV_against_the_top_on_the_structures_mesh": -0.48, "parting_Al1–N13_Å": 4.53, "bonded": "Al to 4 Al and 1 Ru; C to 1 Al; N to 1 Al (×2)"}}, "at_the_top": {"bonds_to_the_slab_Å": {"Al1–Al(s)": [2.58, 2.74], "N13–Al(s)": [2.0], "N19–Al(s)": [1.99]}, "own_bonds_Å": {"Al1–C2": 2.01, "C2–C5": 1.54, "C9–N13": 1.47, "N13–C14": 1.35, "C14–C15": 1.51, "C14–N19": 1.34, "N19–C20": 1.46}, "bader_charge_e": -1.32, "bader_charges_e": {"Al1": 0.43, "C2": -0.65, "C5": 0.04, "C9": 0.31, "N13": -1.35, "C14": 0.98, "C15": 0.01, "N19": -1.35, "C20": 0.32}, "work_function_eV": {"clean": 3.36, "with_it": 3.04}, "largest_move_of_a_slab_atom_Å": 0.21, "wavenumbers_cm-1": "58i 43 56 63 85 87 104 112 122 145 149 198 206 215 225 233 236 249 294 360 437 521 530 552 560 614 812 879 914 959 978 1002 1025 1079 1088 1103 1132 1135 1151 1206 1343 1356 1363 1373 1392 1405 1412 1428 1434 1441 1443 1445 1452 1463 1493 2888 2893 2894 2917 2933 2948 2953 2960 2969 2983 2987 2994 3021 3055", "structure_Å": "Al1 0.00 0.00 2.35; C2 0.07 0.15 4.35; H3 -1.00 0.20 4.64; H4 0.45 -0.78 4.80; C5 0.81 1.38 4.91; H6 0.41 2.31 4.48; H7 1.88 1.35 4.66; H8 0.72 1.46 6.00; C9 1.10 -3.35 2.97; H10 0.85 -3.00 3.98; H11 1.71 -4.27 3.04; H12 0.16 -3.61 2.47; N13 1.76 -2.31 2.16; C14 2.71 -1.56 2.76; C15 3.21 -1.94 4.14; H16 4.27 -1.68 4.24; H17 3.10 -3.01 4.31; H18 2.65 -1.41 4.93; N19 3.23 -0.49 2.14; C20 4.12 0.38 2.91; H21 3.80 0.50 3.95; H22 4.12 1.38 2.44; H23 5.17 0.02 2.90; Al(s) 0.69 1.47 0.14; Al(s) -0.96 -0.94 0.14; Al(s) 1.57 -2.54 0.19; Al(s) 3.17 -0.17 0.18"}}, "run_times": ["a search for a fragment's poses with the learned potential PET-MAD (107 atoms): 646 s on 16 vCPUs (AMD EPYC).", "a search for a step's saddles with the learned potential PET-MAD (107 atoms): 1,194 s on 16 vCPUs (AMD EPYC).", "rev-vdW-DF2 search for a saddle and its ends in our DFT code, with the learned potential PET-MAD choosing the steps, 2 runs (107 atoms): 394 to 592 s each on 16 vCPUs (AMD EPYC).", "rev-vdW-DF2 relaxation of a slab in our DFT code (84 atoms): 28 s on 16 vCPUs (AMD EPYC).", "rev-vdW-DF2 single point on a slab in our DFT code, with a search for lower electronic states, 3 runs (84 to 107 atoms): 16 to 300 s each on 16 vCPUs (AMD EPYC).", "r²SCAN+rVV10 single point on a slab in our DFT code, with a search for lower electronic states, 2 runs (84 to 107 atoms): 105 to 124 s each on 16 vCPUs (AMD EPYC).", "optB88-vdW single point on a slab in our DFT code, with a search for lower electronic states, 2 runs (84 to 107 atoms): 30 to 165 s each on 16 vCPUs (AMD EPYC, Intel Xeon).", "RPBE single point on a slab in our DFT code, with a search for lower electronic states, 2 runs (84 to 107 atoms): 25 to 34 s each on 16 vCPUs (AMD EPYC).", "searches for saddles and their ends with a learned potential, and not DFT (107 atoms): 25 s on one shared H100.", "rev-vdW-DF2 force constants of an adsorbate by finite differences in our DFT code, 4 runs (107 atoms): 393 to 505 s each on 16 vCPUs (AMD EPYC)."]}